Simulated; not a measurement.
{"formula": "Ba4ScU3O12", "space_group": "C2/m", "property": "electric field gradients and quadrupole couplings", "method": {"name": "r²SCAN+U (U = 1 eV on uranium)", "program": "dft", "known_error": "In our tests on 74 crystals, none a known magnet or with a U, 83 quadrupole couplings lay typically 10% from the measured ones, but small ones can be far off, and in four salts with nearly degenerate d orbitals Fe's Mössbauer splittings were mostly 1.6 to 3 times too large."}, "notes": ["The gradients are for atoms at rest. Vzz is the tensor's principal value of largest size. A coupling is the size of eQVzz/h, for the isotope's tabulated quadrupole moment Q (Stone, IAEA, INDC(NDS)-0833, 2021). A site's number counts its element's sites in the structure's order.", "Spin–orbit coupling is left out, which can move the gradients at and beside U. In our tests it moved some heavy elements' by next to nothing, and Bi's in Bi₂Se₃ by over half.", "The gradients are those of the magnetic state, whose order, uneven filling of the orbitals or slight distortion can give a site a gradient or an asymmetry that the structure's symmetry forbids. Where it makes a site's atoms differ, the largest is given. An NQR line leaves out the hyperfine field of that order, which would split it.", "The remaining notes are on the crystal's structure and ground state.", "The ground state's moments on uranium are the spins alone, without the orbital moments that spin–orbit coupling brings. The real moments on uranium, and their order, may be quite different, or they may vanish.", "In our tests on UO₂, CeO₂ and CeF₃, the gap in r²SCAN+U was about 1 to 3 eV too narrow (against the measured gaps in Chen and Kaltsoyannis, J. Phys. Chem. C 126, 11426, 2022; Lukens et al., Chemical Science, 2023; and Itoh et al., Journal of Luminescence, 2009).", "With spin–orbit coupling a gap in r²SCAN+U is usually too narrow, so it needn't be nearer the real one than the gap without.", "r²SCAN+U can choose the wrong magnetic order, or give one to a crystal that really has none.", "With a U, an order of the f orbitals can distort a crystal far more than it really does."], "caution": "Some of these results are doubtful; see the notes after them.", "structure": {"cell": {"a": 12.382, "b": 12.275, "c": 8.654, "beta": 90.15}, "sites": [["Ba", "4i", 0.2479, 0, 0.2459], ["Ba", "4i", 0.2518, 0, 0.7495], ["Ba", "8j", 0.004, 0.25, 0.2484], ["Sc", "2a", 0, 0, 0], ["Sc", "2d", 0, 0.5, 0.5], ["U", "2b", 0, 0.5, 0], ["U", "2c", 0, 0, 0.5], ["U", "4e", 0.25, 0.25, 0], ["U", "4f", 0.25, 0.25, 0.5], ["O", "4i", 0.0315, 0, 0.7493], ["O", "4i", 0.4673, 0, 0.2572], ["O", "8j", 0.123, 0.1234, 0.034], ["O", "8j", 0.1258, 0.374, 0.4664], ["O", "8j", 0.1275, 0.3753, 0.0416], ["O", "8j", 0.1294, 0.1271, 0.4546], ["O", "8j", 0.2116, 0.2461, 0.74]], "relaxed_in": "r²SCAN+U (U = 1 eV on uranium)", "starting_structure": "a calculated one from the Alexandria database"}, "values": {"sites": {"Ba1": {"Vzz_1e21_V_per_m2": -9.18, "asymmetry": 0.02, "isotope": "137Ba", "quadrupole_coupling_size_MHz": 52.4, "highest_NQR_line_MHz": 26.2}, "Ba2": {"Vzz_1e21_V_per_m2": -6.91, "asymmetry": 0.54, "isotope": "137Ba", "quadrupole_coupling_size_MHz": 39.4, "highest_NQR_line_MHz": 20.6}, "Ba3": {"Vzz_1e21_V_per_m2": 6.99, "asymmetry": 0.48, "isotope": "137Ba", "quadrupole_coupling_size_MHz": 39.9, "highest_NQR_line_MHz": 20.7}, "Sc1": {"Vzz_1e21_V_per_m2": 1.38, "asymmetry": 0.58, "Vzz_axis": "towards a neighbouring O", "isotope": "45Sc", "quadrupole_coupling_size_MHz": 7.36, "highest_NQR_line_MHz": 1.52}, "Sc2": {"Vzz_1e21_V_per_m2": -3.1, "asymmetry": 0.21, "Vzz_axis": "towards a neighbouring O", "isotope": "45Sc", "quadrupole_coupling_size_MHz": 16.5, "highest_NQR_line_MHz": 3.52}, "U1": {"Vzz_1e21_V_per_m2": null}, "U2": {"Vzz_1e21_V_per_m2": null}, "U3": {"Vzz_1e21_V_per_m2": null}, "U4": {"Vzz_1e21_V_per_m2": null}, "O1": {"Vzz_1e21_V_per_m2": 1.07, "asymmetry": 0.96, "isotope": "17O", "quadrupole_coupling_size_MHz": 0.665, "highest_NQR_line_MHz": 0.177}, "O2": {"Vzz_1e21_V_per_m2": -1.26, "asymmetry": 0.74, "isotope": "17O", "quadrupole_coupling_size_MHz": 0.779, "highest_NQR_line_MHz": 0.215}, "O3": {"Vzz_1e21_V_per_m2": -1.26, "asymmetry": 0.35, "isotope": "17O", "quadrupole_coupling_size_MHz": 0.78, "highest_NQR_line_MHz": 0.229}, "O4": {"Vzz_1e21_V_per_m2": -0.55, "asymmetry": 0.64, "isotope": "17O", "quadrupole_coupling_size_MHz": 0.343, "highest_NQR_line_MHz": 0.096}, "O5": {"Vzz_1e21_V_per_m2": -2.26, "asymmetry": 0.01, "isotope": "17O", "quadrupole_coupling_size_MHz": 1.4, "highest_NQR_line_MHz": 0.419}, "O6": {"Vzz_1e21_V_per_m2": -0.86, "asymmetry": 0.84, "isotope": "17O", "quadrupole_coupling_size_MHz": 0.533, "highest_NQR_line_MHz": 0.145}, "O7": {"Vzz_1e21_V_per_m2": 1.06, "asymmetry": 0.39, "isotope": "17O", "quadrupole_coupling_size_MHz": 0.658, "highest_NQR_line_MHz": 0.192}}}, "ground_state": {"method": "r²SCAN+U", "program": "dft", "energy_above_hull_meV_per_atom": 26, "magnetic_order": "ferromagnetic"}, "notes_on_the_results": {"notes": ["In 10²¹ V/m², Vzz comes out as −23.6 (asymmetry 0.73) at U1, −11.9 (asymmetry 0.49) at U2, −18.9 (asymmetry 0.65) at U3 and +12.0 (asymmetry 0.13) at U4. That isn't given as a value, since the f shell may be partly filled, and this calculation can't be relied on for which of its orbitals are filled.", "Where the asymmetry is near 1, Vzz's sign and axis say little.", "The remaining notes are on the crystal's structure and ground state.", "The crystal's relaxation began in space group Im-3m with 20 atoms in the primitive cell, and didn't keep that symmetry.", "The electrons with a U may settle in several states, and this is the lowest that a search found in this cell.", "The ground state's band edges weren't searched for again with spin–orbit coupling, so its gap with that may be too wide."]}, "run_times": {"this_property": ["r²SCAN+U single point (80 atoms, 3×3×3 k-mesh, spin-polarised): 24 min on 16 vCPUs (Intel Xeon).", "r²SCAN+U single point with electric field gradients (40 atoms, 54 k-points, spin-polarised): 8.1 min on 16 vCPUs (Intel Xeon).", "Together these used 8.4 vCPU-hours."]}}